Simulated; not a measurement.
{"formula": "K2TlTiCl6", "space_group": "P-1", "property": "magnetic ground state among collinear orders", "method": {"name": "r²SCAN+U+rVV10 (U = 1.4 eV on Ti)", "program": "dft", "known_error": "On oxides and halides with a U in our tests, it told rightly whether a magnet has a net moment or is an antiferromagnet in 158 of 184, missed measured ordered moments by 0.3 μB on average, and gave an order to 10 of 11 that really have none. Its competing phases and elements may have used any of our builds. Put on one zero, their energies agreed within 0.13 meV per atom in nine of ten, but about one magnetic run in fifty ended in another state."}, "notes": ["The moments are spins alone, and a site's is that within a sphere whose radius is about 0.4 of its atom's shortest bond.", "The values with spin–orbit coupling rest on a further run, with no atom moved and the spins started along c. All the others leave it out.", "In our tests on five chlorides and bromides, the gap in r²SCAN with a U was up to 1.5 eV too narrow.", "A U can give moments to a compound with one d electron that really has none, as it does the metal SrVO₃, and VO₂, whose ions really pair.", "With a U, an order of the d orbitals can distort a crystal far more than it really does."], "caution": "Some of these results are doubtful; see the notes after them.", "structure": {"cell": {"a": 6.9, "b": 7.088, "c": 7.594, "alpha": 65.05, "beta": 64.01, "gamma": 64.97}, "sites": [["K", "2i", 0.273, 0.2398, 0.2695], ["Tl", "1a", 0, 0, 0], ["Ti", "1h", 0.5, 0.5, 0.5], ["Cl", "2i", 0.1717, 0.3775, 0.6601], ["Cl", "2i", 0.2798, 0.8167, 0.6328], ["Cl", "2i", 0.3971, 0.7117, 0.1824]], "relaxed_in": "r²SCAN+U+rVV10 (U = 1.4 eV on Ti)", "starting_structure": "a calculated one from the Alexandria database"}, "values": {"magnetic_order": "ferromagnetic", "kind_of_order_is_decided_in_this_method": false, "net_moment_μB_per_formula_unit": 1.0, "magnetisation_T": 0.04, "site_moments_μB": {"Ti": 0.83}, "with_spin_orbit": {"sizes_of_spin_moments_μB": {"Ti": 0.83}, "net_spin_moment_μB_per_formula_unit": 1.0}, "without_it_on_the_same_k_points": {"sizes_of_spin_moments_μB": {"Ti": 0.83}, "net_spin_moment_μB_per_formula_unit": 1.0}, "list_of_orders": [{"order": "spins opposed in all of the Ti–Ti pairs at 6.90 Å, none at 7.09 Å and none at 7.59 Å", "energy_meV_per_magnetic_atom": -0.1}, {"order": "spins opposed in all of the Ti–Ti pairs at 6.90 Å, none at 7.09 Å and all at 7.59 Å", "energy_meV_per_magnetic_atom": -0.1}, {"order": "spins opposed in none of the Ti–Ti pairs at 6.90 Å, none at 7.09 Å and all at 7.59 Å", "energy_meV_per_magnetic_atom": 0.0}, {"order": "spins opposed in none of the Ti–Ti pairs at 6.90 Å, all at 7.09 Å and none at 7.59 Å", "energy_meV_per_magnetic_atom": 0.0}, {"order": "parallel spins", "energy_meV_per_magnetic_atom": 0}]}, "ground_state": {"method": "r²SCAN+U+rVV10", "program": "dft", "energy_above_hull_meV_per_atom": 40}, "notes_on_the_results": {"notes": ["By their coarse meshes of k-points, the list's energies can be several meV off.", "The lowest orders that were compared lie within 1 meV per magnetic atom of each other, so in this method the crystal would order only below about 10 K, if at all, unless other pairs of spins couple more strongly.", "The crystal's relaxation moved far from the starting structure.", "The crystal's relaxation began in space group R3 with 10 atoms in the primitive cell, and didn't keep that symmetry.", "The magnetic order is undecided, since the lowest states are too close to rank with confidence. One of them has opposed spins and no net moment, and the values are for another.", "No state is clearly lower than this one, of those found from 13 collinear starts. The list's distances and energies, per Ti, are from rougher runs with fewer k-points, on the structure relaxed from parallel spins. With the full k-points, and relaxed only where that promised a gain, the best other state lies 0.1 meV per Ti lower. That is so slight that parallel spins are shown by convention. The gap depends on the order: in r²SCAN+U+rVV10 and on the same k-points, another state, with opposed spins and no net moment, has a gap that is 0.08 eV wider. The list leaves out further states, from 0.0 up.", "The electrons with a U may settle in several states, and this is the lowest that a search found in this cell. The orbitals with a U have less symmetry than the starting structure, and the atoms were free to follow."]}}